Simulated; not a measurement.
{"formula": "EuSbO2I", "space_group": "Cmcm", "property": "relaxed structure and formation energy", "method": {"name": "r²SCAN", "program": "our DFT code", "known_error": "On oxides and halides in our tests, it missed measured formation enthalpies by 0.07 eV per atom and volumes by 1% on average. Its competing phases and elements may have used any of our builds. Put on one zero, their energies agreed within 0.13 meV per atom in nine of ten, but about one magnetic run in fifty ended in another state."}, "notes": ["A learned potential took the relaxation's first steps, and DFT finished it. No distortion of lower symmetry was looked for, except any that an order of spins or orbitals brings, so the crystal may be unstable against one.", "The values with spin–orbit coupling rest on a further run, with no atom moved and the spins started along c. All the others leave it out. In our tests on six compounds, our DFT code and VASP differed by 0.01 eV per atom on average in the coupling's effect on the formation energy.", "The hull is built from a list of measured and predicted phases of these elements, in the same method. Most of those were relaxed by a learned potential and then loosely by DFT, which in a few left the potential's cell as it was.", "Our list of phases has no other structure of this formula, so none was compared.", "r²SCAN can make the volume of a compound of divalent Eu 5% too small.", "Its two gaps alone don't show whether spin–orbit coupling has inverted the bands.", "With spin–orbit coupling a gap in r²SCAN is usually too narrow, unless the bands are inverted, so it needn't be nearer the real one than the gap without.", "r²SCAN can choose the wrong magnetic order, or give one to a crystal that really has none."], "caution": "Some of these results are doubtful; see the notes after them.", "values": {"formation_energy_eV_per_atom": -2.016, "energy_above_hull_meV_per_atom": 0, "cohesive_energy_eV_per_atom": 4.35, "band_gap_eV": 0.4, "gap_is_direct": true, "least_direct_gap_eV": 0.4, "density_g_per_cm3": 6.56, "volume_Å3_per_atom": 21.89, "magnetic_order": "ferromagnetic", "kind_of_order_is_decided_in_this_method": true, "net_moment_μB_per_formula_unit": 7.0, "formation_energy_with_spin_orbit_eV_per_atom": -2.001, "band_gap_with_spin_orbit_eV": 0.18, "dimensions_of_bonding": 3, "is_polar": false, "nearest_neighbours_Å": {"Sb–O": 2.11, "Eu–O": 2.52, "Eu–I": 3.4}, "neighbours": {"Eu": "4 O at 2.52 Å and 4 I (2 at 3.40 and 2 at 3.58 Å) [EuO₄I₄ square antiprism]", "Sb": "4 O at 2.11 Å [SbO₄, all to one side, with angles of 75, 82 and 128°]", "O": "2 Sb at 2.11 Å (105° apart) and 2 Eu at 2.52 Å", "I": "4 Eu (2 at 3.40 and 2 at 3.58 Å)"}, "shortest_distances_of_other_pairs_Å": {"Sb–Sb": 3.35, "Eu–Sb": 3.7, "Eu–Eu": 3.9}, "lowest_mixture_of_other_formulas": [{"formula": "Eu5Sb3O14", "space_group": "R-3m", "share_of_atoms": 0.629, "formation_energy_eV_per_atom": -2.626, "structure_is_by_analogy": true}, {"formula": "EuI2", "space_group": "P-3m1", "share_of_atoms": 0.171, "formation_energy_eV_per_atom": -1.87, "structure_is_by_analogy": true}, {"formula": "SbI3", "space_group": "R-3", "share_of_atoms": 0.114, "formation_energy_eV_per_atom": -0.385, "structure_is_from": "the Materials Project"}, {"formula": "Sb", "share_of_atoms": 0.086}], "energy_above_that_mixture_meV_per_atom": 0}, "structure": {"cell": {"a": 5.788, "b": 13.616, "c": 5.554}, "sites": [["Eu", "4c", 0, 0.1003, 0.25], ["Sb", "4c", 0, 0.4313, 0.25], ["O", "8e", 0.2768, 0, 0], ["I", "4c", 0, 0.7555, 0.25]], "relaxed_in": "r²SCAN", "before_relaxation": {"source": "a calculated one, made by putting other elements into a structure from the Materials Project or the Crystallography Open Database and relaxing it with the learned potential PET-OMat", "space_group": "Cmcm", "cell": {"a": 5.847, "b": 13.62, "c": 5.613}, "sites": [["Eu", "4c", 0, 0.0982, 0.25], ["Sb", "4c", 0, 0.4299, 0.25], ["O", "8e", 0.2753, 0, 0], ["I", "4c", 0, 0.7556, 0.25]]}}, "notes_on_the_results": {"notes": ["Through its 4 O and 4 I, Eu shares edges with 6 Eu and 2 Sb, and corners with 4 Eu and 4 Sb. Through its 4 O, Sb shares edges with 2 Eu and 2 Sb, and corners with 4 Eu.", "The formation energy is relative to distorted bcc Eu (antiferromagnetic in r²SCAN), rhombohedral Sb, O₂ molecules and solid I₂.", "The relaxed crystal is itself among the listed phases, one built by analogy with a form of BaSbO₂I.", "Going by its formulas, the lowest mixture of competing phases holds more trivalent Eu than the crystal does. r²SCAN binds that ion too weakly, and so puts the crystal too low against that mixture.", "The band gap is direct, at a point near k = (0, 0.54, 0). Both edges of the gap belong to the majority spin. The valence bands are as high at a point near k = (0.28, 0, 0), to within 0.01 eV. r²SCAN puts europium's filled 4f states too high, so the real gap may be much wider than r²SCAN's. Here k is in the reciprocal axes of the conventional cell."]}, "run_times": {"relaxation_and_ground_state": ["Our DFT code, r²SCAN single point, 12 runs (spin-polarised): from 8 s (10 atoms, 75 k-points, light settings) to 31 s (10 atoms, 200 k-points) on 4 vCPUs (AMD EPYC), summing to 2.7 min.", "Our DFT code, r²SCAN single point, 10 runs (spin-polarised): from 9 s (20 atoms, 36 k-points, light settings) to 69 s (40 atoms, 60 k-points) on 16 vCPUs (AMD EPYC), summing to 3.5 min.", "Our DFT code, r²SCAN relaxation (10 atoms, 96 k-points, spin-polarised, 6 steps): 15 s on 16 vCPUs (AMD EPYC).", "Our DFT code, r²SCAN single point with band energies, 3 runs (10 atoms, 240 k-points, spin-polarised): from 13 s (bands at 7 k-points) to 19 s (bands at 117 k-points) on 16 vCPUs (AMD EPYC), summing to 46 s.", "Our DFT code, r²SCAN single point with band energies (10 atoms, 75 k-points, bands at 16 k-points, spin-polarised): 19 s on 4 vCPUs (AMD EPYC).", "Our DFT code, r²SCAN+SOC single point with band energies, 2 runs (10 atoms, 75 k-points): 20 s (bands at 16 k-points) and 26 s (with a search for the band edges over many further k-points) on 16 vCPUs (AMD EPYC).", "Together these used 97 vCPU-minutes."]}}